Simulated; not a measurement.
{"formula": "Mg2IrGe2", "space_group": "P4/mbm", "property": "orbital make-up of the electronic states", "method": {"name": "r²SCAN, with Löwdin's projections of the states", "program": "our DFT code", "known_error": "In our tests on 61 crystals, our DFT code and VASP agreed within 0.05 eV on a centre and 1 point on a share nine times in ten, but another choice of orbitals often changes a share by 10 to 60% of itself, and typically moves a centre by 0.1 eV, or by 0.3 for an early metal's d and 0.7 for a metal's p."}, "notes": ["Our DFT code projects the states on free atoms' orbitals, made orthogonal by Löwdin's method, and our own script averages over energy, so counts and shares are approximate.", "A shell's centre is the mean energy of the middle 80% of its filled states, over all its element's atoms, and its marks are the means around their 10% and 90% points. Its count includes its share of the bonds, so a formally empty shell has one too.", "Energies are from the Fermi level, and states are counted down to −12 eV, or −17 for Ge 4s and Ge 4p. A shell may have gaps between its marks, so its centre is a mean and needn't be a level. Weight in a distant band can pull a mark far out, and the centre too.", "Densities of states are of both spins, and are converged to about 5%, except beside narrow peaks and in dips. Those at the Fermi level are averaged over about 0.1 eV, so beside a steep edge they take in its tail.", "The rest of the states lies in shells that aren't named, such as most elements' outer s, or in no orbital, as between the atoms. Most metals' empty p shells aren't projected on, so their neighbours' counts and shares take in part of that weight.", "These states are calculated without spin–orbit coupling, which would split Ir 5d."], "values": {"filled_shells": {"Ir 5d": {"electrons_per_atom": 8.3, "centre_eV": -2.69, "lower_mark_eV": -5.0, "upper_mark_eV": -1.1}, "Ge 4s": {"electrons_per_atom": 1.5, "centre_eV": -9.23, "lower_mark_eV": -11.6, "upper_mark_eV": -4.0}, "Ge 4p": {"electrons_per_atom": 3.5, "centre_eV": -3.57, "lower_mark_eV": -7.1, "upper_mark_eV": -0.9}}, "states_at_the_fermi_level_per_eV_per_atom": 0.15, "mean_states_per_eV_per_atom_in_ranges_from_the_fermi_level": {"−1.5 to 0 eV": 0.47, "−0.3 to 0 eV": 0.17, "0 to 0.3 eV": 0.14, "0 to 1.5 eV": 0.19}, "shares_at_the_fermi_level_percent": {"Ge 4p": 42, "Ir 5d": 38, "Ge 4s": 1, "the rest": 19}, "states_at_the_fermi_level_per_eV_per_atom_of_its_element": {"Ir 5d": 0.28, "Ge 4s": 0.004, "Ge 4p": 0.16}}, "structure": {"cell": {"a": 6.393, "c": 4.172}, "sites": [["Mg", "4g", 0.1775, 0.6775, 0], ["Ir", "2b", 0, 0, 0.5], ["Ge", "4h", 0.3644, 0.8644, 0.5]], "relaxed_in": "r²SCAN", "starting_structure": "a calculated one from the Open Quantum Materials Database"}, "ground_state": {"method": "r²SCAN", "program": "our DFT code", "energy_above_hull_meV_per_atom": 26, "magnetic_order": "none"}, "notes_on_the_results": {"notes": ["Within 1.5 eV of the Fermi level the density of states, per eV and atom and averaged over about 0.1 eV, is highest (0.82) at −1.45 eV. Within 1.5 eV of the Fermi level it is lowest (0.13) at +0.70 eV."]}, "run_times": {"this_property": ["Our DFT code, r²SCAN single point with density of states (10 atoms, 324 k-points, 1,936-point k-mesh for the density of states): 16 s on 16 vCPUs (AMD EPYC)."]}}